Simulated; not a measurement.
{"series": "Capture at the (+1/0) level of v_Ga in wurtzite GaN, alone and with a neighbouring defect", "what_changes": "the neighbour", "about": "These values are gathered from the members' own records, and the series may have further members that aren't given here. A pair of members is compared in the methods that have both. The methods disagree on it if two put it in opposite orders, each by more than any stated margin, and it's otherwise too close to tell if one is within that margin. Signs are counted likewise. A percentage is null where the mean size is within the margin. Agreement between methods doesn't show that they're right.", "quantities": [{"quantity": "the level above the valence band, in eV", "methods_and_checks": ["DFT, in supercells of 120 to 224 sites, with the screened hybrid HSE06, r²SCAN with 1/ε∞ of exact exchange (DD-r²SCAN), the middle-range hybrid HISS and plain r²SCAN. Each has its own band edges and its own curves, along the line between the two charges' minima. A small v is a vacancy. HSE06's levels passed their lab check, missing 55 measured ones, mostly in Si, Ge and GaN, by 0.13 eV on average (10% of the gap), while HISS's and r²SCAN's failed it. HSE06's differences within a host missed by 0.14 eV, nearly their own mean size, its only three in oxides were about 0.4 eV too shallow, and no gate oxide or silicon nitride was checked."], "members": [{"member": "v_Ga", "note": "Its own record has further notes.", "DD-r²SCAN": 1.09, "HISS": 1.28}, {"member": "v_Ga–v_N", "note": "Its own record has further notes.", "DD-r²SCAN": 1.53, "HISS": 1.67}, {"member": "v_Ga–H_i", "note": "Its own record has further notes.", "DD-r²SCAN": 0.99, "HISS": 1.18, "r²SCAN": 0.08}, {"member": "B_Ga–v_Ga", "note": "Its own record has further notes. The search for starts, in HSE06 or r²SCAN, met a state well under its own lowest B_Ga–v_Ga(+1), at this charge or another, in which the host had rearranged further or another defect had formed. That state wasn't taken as a start.", "DD-r²SCAN": 1.08}, {"member": "O_N–v_Ga", "note": "Its own record has further notes.", "DD-r²SCAN": 1.16, "HISS": 1.35}, {"member": "F_N–v_Ga", "note": "Its own record has further notes.", "HISS": 1.55}, {"member": "v_Ga–F_i", "note": "Its own record has further notes. The search for starts, in HSE06 or r²SCAN, met a state well under its own lowest v_Ga–F_i(0), at this charge or another, in which the host had rearranged further or another defect had formed. That state wasn't taken as a start."}, {"member": "Mg_Ga–v_Ga", "note": "Its own record has further notes.", "DD-r²SCAN": 1.36, "HISS": 1.51, "r²SCAN": 0.6}, {"member": "Al_Ga–v_Ga", "note": "Its own record has further notes.", "HISS": 1.23, "r²SCAN": 0.02}, {"member": "Si_Ga–v_Ga", "note": "Its own record has further notes.", "DD-r²SCAN": 1.26, "HISS": 1.43, "r²SCAN": 0.38}, {"member": "S_N–v_Ga", "note": "Its own record has further notes.", "DD-r²SCAN": 1.46, "HISS": 1.61, "r²SCAN": 0.64}, {"member": "Ca_Ga–v_Ga", "note": "Its own record has further notes. The search for starts, in HSE06 or r²SCAN, met a state well under its own lowest Ca_Ga–v_Ga(+1), at this charge or another, in which the host had rearranged further or another defect had formed. That state wasn't taken as a start.", "HISS": 1.38}, {"member": "Sc_Ga–v_Ga", "note": "Its own record has further notes. It's outside the gap in r²SCAN.", "HISS": 1.09, "r²SCAN": -0.07}, {"member": "Mn_Ga–v_Ga", "note": "Its own record has further notes.", "DD-r²SCAN": 1.11}, {"member": "Fe_Ga–v_Ga", "note": "Its own record has further notes.", "HISS": 1.26}, {"member": "Zn_Ga–v_Ga", "note": "Its own record has further notes.", "HISS": 1.56, "r²SCAN": 0.63}, {"member": "Ge_Ga–v_Ga", "note": "Its own record has further notes.", "DD-r²SCAN": 1.27, "HISS": 1.43, "r²SCAN": 0.44}, {"member": "Cd_Ga–v_Ga", "note": "Its own record has further notes. The search for starts, in HSE06 or r²SCAN, met a state well under its own lowest Cd_Ga–v_Ga(+1), at this charge or another, in which the host had rearranged further or another defect had formed. That state wasn't taken as a start.", "DD-r²SCAN": 1.35, "HISS": 1.51, "r²SCAN": 0.58}, {"member": "In_Ga–v_Ga", "note": "Its own record has further notes. The search for starts, in HSE06 or r²SCAN, met a state well under its own lowest In_Ga–v_Ga(+1), at this charge or another, in which the host had rearranged further or another defect had formed. That state wasn't taken as a start.", "HISS": 1.23, "r²SCAN": 0.02}, {"member": "Sn_Ga–v_Ga", "note": "Its own record has further notes.", "DD-r²SCAN": 1.18, "HISS": 1.34, "r²SCAN": 0.38}]}, {"quantity": "the mean of the two charges' relaxation energies, in eV", "methods_and_checks": ["DFT, in supercells of 120 to 224 sites, with the screened hybrid HSE06, r²SCAN with 1/ε∞ of exact exchange (DD-r²SCAN), the middle-range hybrid HISS and plain r²SCAN. Each has its own band edges and its own curves, along the line between the two charges' minima. A small v is a vacancy. These missed their lab check: 20 in HSE06, mostly in GaN, were too large by 0.17 eV on average (53% of their mean), as an offset and not a factor, though changes within a host were good to 28%."], "members": [{"member": "v_Ga", "note": "Its own record has further notes. In HSE06, DD-r²SCAN and HISS v_Ga(0) changes its electronic state on the way to the conduction band, probably as its remaining hole hops to the carrier's atom.", "DD-r²SCAN": 0.61, "HISS": 0.72, "r²SCAN": 0.36}, {"member": "v_Ga–v_N", "note": "Its own record has further notes.", "DD-r²SCAN": 0.64, "HISS": 0.73}, {"member": "v_Ga–H_i", "note": "Its own record has further notes. In HSE06, DD-r²SCAN and HISS v_Ga–H_i(0) changes its electronic state on the way to the conduction band, probably as its remaining hole hops to the carrier's atom.", "DD-r²SCAN": 0.6}, {"member": "B_Ga–v_Ga", "note": "Its own record has further notes. In HSE06, DD-r²SCAN and HISS B_Ga–v_Ga(0) changes its electronic state on the way to the conduction band, probably as its remaining hole hops to the carrier's atom.", "HISS": 0.67, "r²SCAN": 0.31}, {"member": "O_N–v_Ga", "note": "Its own record has further notes. In HSE06, DD-r²SCAN and HISS O_N–v_Ga(0) changes its electronic state on the way to the conduction band, probably as its remaining hole hops to the carrier's atom.", "DD-r²SCAN": 0.6, "HISS": 0.73, "r²SCAN": 0.34}, {"member": "F_N–v_Ga", "note": "Its own record has further notes.", "DD-r²SCAN": 0.61, "HISS": 0.73}, {"member": "v_Ga–F_i", "note": "Its own record has further notes. In HSE06, DD-r²SCAN and HISS v_Ga–F_i(0) changes its electronic state on the way to the conduction band, probably as its remaining hole hops to the carrier's atom.", "DD-r²SCAN": 0.62, "r²SCAN": 0.34}, {"member": "Mg_Ga–v_Ga", "note": "Its own record has further notes.", "r²SCAN": 0.44}, {"member": "Al_Ga–v_Ga", "note": "Its own record has further notes. In HSE06, DD-r²SCAN and HISS Al_Ga–v_Ga(0) changes its electronic state on the way to the conduction band, probably as its remaining hole hops to the carrier's atom."}, {"member": "Si_Ga–v_Ga", "note": "Its own record has further notes. In HSE06, DD-r²SCAN and HISS Si_Ga–v_Ga(0) changes its electronic state on the way to the conduction band, probably as its remaining hole hops to the carrier's atom.", "DD-r²SCAN": 0.6, "HISS": 0.72}, {"member": "S_N–v_Ga", "note": "Its own record has further notes.", "DD-r²SCAN": 0.64, "HISS": 0.7}, {"member": "Ca_Ga–v_Ga", "note": "Its own record has further notes.", "DD-r²SCAN": 0.67, "HISS": 0.77}, {"member": "Sc_Ga–v_Ga", "note": "Its own record has further notes. In HSE06, DD-r²SCAN and HISS Sc_Ga–v_Ga(0) changes its electronic state on the way to the conduction band, probably as its remaining hole hops to the carrier's atom.", "HISS": 0.64, "r²SCAN": 0.31}, {"member": "Mn_Ga–v_Ga", "note": "Its own record has further notes.", "DD-r²SCAN": 0.72, "HISS": 0.77, "r²SCAN": 0.63}, {"member": "Fe_Ga–v_Ga", "note": "Its own record has further notes. DD-r²SCAN's and HISS's rest on an extended curve. In HSE06, DD-r²SCAN and HISS Fe_Ga–v_Ga(0) changes its electronic state on the way to the conduction band, probably as its remaining hole hops to the carrier's atom."}, {"member": "Zn_Ga–v_Ga", "note": "Its own record has further notes.", "r²SCAN": 0.44}, {"member": "Ge_Ga–v_Ga", "note": "Its own record has further notes.", "DD-r²SCAN": 0.6, "HISS": 0.72, "r²SCAN": 0.34}, {"member": "Cd_Ga–v_Ga", "note": "Its own record has further notes.", "r²SCAN": 0.44}, {"member": "In_Ga–v_Ga", "note": "Its own record has further notes. In HSE06, DD-r²SCAN and HISS In_Ga–v_Ga(0) changes its electronic state on the way to the conduction band, probably as its remaining hole hops to the carrier's atom.", "HISS": 0.63}, {"member": "Sn_Ga–v_Ga", "note": "Its own record has further notes.", "DD-r²SCAN": 0.64, "r²SCAN": 0.4}]}, {"quantity": "the classical barrier to capturing an electron, in eV, where the level is in the gap and the curves give one under 2.5", "methods_and_checks": ["DFT, in supercells of 120 to 224 sites, with the screened hybrid HSE06, r²SCAN with 1/ε∞ of exact exchange (DD-r²SCAN), the middle-range hybrid HISS and plain r²SCAN. Each has its own band edges and its own curves, along the line between the two charges' minima. A small v is a vacancy. These missed their lab check: half of 16 in HSE06 were 0.12 to 2.3 eV where the measured activation energy is under 0.09, so a high one doesn't show that the real capture is slow."], "members": [{"member": "v_Ga", "note": "Its own record has further notes. HSE06's is 1.0 to 2.2, by whether the extension is straight or follows the carrier's eigenvalue, whose 1.0 is usually the nearer. In HSE06 v_Ga(0) changes its electronic state on the way to the conduction band, probably as its remaining hole hops to the carrier's atom."}, {"member": "v_Ga–v_N", "note": "Its own record has further notes."}, {"member": "v_Ga–H_i", "note": "Its own record has further notes. HSE06's is 1.4 to over 2.5, by whether the extension is straight or follows the carrier's eigenvalue, whose 1.4 is usually the nearer. In HSE06 v_Ga–H_i(0) changes its electronic state on the way to the conduction band, probably as its remaining hole hops to the carrier's atom."}, {"member": "B_Ga–v_Ga", "note": "Its own record has further notes. HSE06's is 1.4 to over 2.5, by whether the extension is straight or follows the carrier's eigenvalue, whose 1.4 is usually the nearer. In HSE06 B_Ga–v_Ga(0) changes its electronic state on the way to the conduction band, probably as its remaining hole hops to the carrier's atom."}, {"member": "O_N–v_Ga", "note": "Its own record has further notes. HSE06's is 1.1 to 2.2, by whether the extension is straight or follows the carrier's eigenvalue, whose 1.1 is usually the nearer. HISS's rests on an extended curve. In HSE06 and HISS O_N–v_Ga(0) changes its electronic state on the way to the conduction band, probably as its remaining hole hops to the carrier's atom."}, {"member": "F_N–v_Ga", "note": "Its own record has further notes. HSE06's is 1.0 to 2.0, by where the extension begins. DD-r²SCAN's, HISS's and r²SCAN's rest on an extended curve. In HSE06 the range of the electron's barrier includes an extension from a point at which two orbitals seem to mix, which tends to be too high."}, {"member": "v_Ga–F_i", "note": "Its own record has further notes. HSE06's is 0.8 to 1.6, by whether the extension is straight or follows the carrier's eigenvalue, whose 0.8 is usually the nearer. HISS's rests on an extended curve. In HSE06 and HISS v_Ga–F_i(0) changes its electronic state on the way to the conduction band, probably as its remaining hole hops to the carrier's atom."}, {"member": "Mg_Ga–v_Ga", "note": "Its own record has further notes."}, {"member": "Al_Ga–v_Ga", "note": "Its own record has further notes. HSE06's is 1.6 to over 2.5, by whether the extension is straight or follows the carrier's eigenvalue, whose 1.6 is usually the nearer. In HSE06 Al_Ga–v_Ga(0) changes its electronic state on the way to the conduction band, probably as its remaining hole hops to the carrier's atom."}, {"member": "Si_Ga–v_Ga", "note": "Its own record has further notes. HSE06's is 1.0 to 1.8, by whether the extension is straight or follows the carrier's eigenvalue, whose 1.0 is usually the nearer. HISS's rests on an extended curve. In HSE06 and HISS Si_Ga–v_Ga(0) changes its electronic state on the way to the conduction band, probably as its remaining hole hops to the carrier's atom."}, {"member": "S_N–v_Ga", "note": "Its own record has further notes. HSE06's, DD-r²SCAN's and HISS's rest on an extended curve."}, {"member": "Ca_Ga–v_Ga", "note": "Its own record has further notes."}, {"member": "Sc_Ga–v_Ga", "note": "Its own record has further notes. HSE06's is 1.7 to over 2.5, by whether the extension is straight or follows the carrier's eigenvalue, whose 1.7 is usually the nearer. In HSE06 Sc_Ga–v_Ga(0) changes its electronic state on the way to the conduction band, probably as its remaining hole hops to the carrier's atom."}, {"member": "Mn_Ga–v_Ga", "note": "Its own record has further notes. HSE06's, DD-r²SCAN's, HISS's and r²SCAN's rest on an extended curve."}, {"member": "Fe_Ga–v_Ga", "note": "Its own record has further notes. HSE06's is 1.6 to over 2.5, by whether the extension is straight or follows the carrier's eigenvalue, whose 1.6 is usually the nearer. In HSE06 Fe_Ga–v_Ga(0) changes its electronic state on the way to the conduction band, probably as its remaining hole hops to the carrier's atom."}, {"member": "Zn_Ga–v_Ga", "note": "Its own record has further notes."}, {"member": "Ge_Ga–v_Ga", "note": "Its own record has further notes. HSE06's is not found, as the level stops moving. HISS's rests on an extended curve. In HSE06 the carrier moves to other atoms on the way to the conduction band, and the curves follow it."}, {"member": "Cd_Ga–v_Ga", "note": "Its own record has further notes."}, {"member": "In_Ga–v_Ga", "note": "Its own record has further notes. HSE06's is 1.8 to over 2.5, by whether the extension is straight or follows the carrier's eigenvalue, whose 1.8 is usually the nearer. In HSE06 In_Ga–v_Ga(0) changes its electronic state on the way to the conduction band, probably as its remaining hole hops to the carrier's atom."}, {"member": "Sn_Ga–v_Ga", "note": "Its own record has further notes. HSE06's, DD-r²SCAN's and HISS's rest on an extended curve."}]}, {"quantity": "the classical barrier to capturing a hole, in eV, where the level is in the gap and the curves give one under 2.5", "methods_and_checks": ["DFT, in supercells of 120 to 224 sites, with the screened hybrid HSE06, r²SCAN with 1/ε∞ of exact exchange (DD-r²SCAN), the middle-range hybrid HISS and plain r²SCAN. Each has its own band edges and its own curves, along the line between the two charges' minima. A small v is a vacancy. These missed their lab check: half of 16 in HSE06 were 0.12 to 2.3 eV where the measured activation energy is under 0.09, so a high one doesn't show that the real capture is slow."], "members": [{"member": "v_Ga", "note": "Its own record has further notes. HSE06's and DD-r²SCAN's rest on an extended curve.", "DD-r²SCAN": 0.07, "r²SCAN": 0.02}, {"member": "v_Ga–v_N", "note": "Its own record has further notes. HSE06's, DD-r²SCAN's, HISS's and r²SCAN's rest on an extended curve."}, {"member": "v_Ga–H_i", "note": "Its own record has further notes. HSE06's and DD-r²SCAN's rest on an extended curve.", "DD-r²SCAN": 0.04, "HISS": 0.06, "r²SCAN": 0.04}, {"member": "B_Ga–v_Ga", "note": "Its own record has further notes. HSE06's rests on an extended curve.", "DD-r²SCAN": 0.09, "r²SCAN": 0.03}, {"member": "O_N–v_Ga", "note": "Its own record has further notes. HSE06's rests on an extended curve.", "r²SCAN": 0.01}, {"member": "F_N–v_Ga", "note": "Its own record has further notes. HISS's rests on an extended curve. In HSE06 the carrier moves to other atoms on the way to the valence band, and the curves follow it.", "r²SCAN": 0.06}, {"member": "v_Ga–F_i", "note": "Its own record has further notes.", "r²SCAN": 0.02}, {"member": "Mg_Ga–v_Ga", "note": "Its own record has further notes. HSE06's is not found, as the level stops moving. HISS's and r²SCAN's rest on an extended curve. In HSE06 the carrier moves to other atoms on the way to the valence band, and the curves follow it.", "r²SCAN": 0.04}, {"member": "Al_Ga–v_Ga", "note": "Its own record has further notes.", "DD-r²SCAN": 0.07, "HISS": 0.09, "r²SCAN": 0.06}, {"member": "Si_Ga–v_Ga", "note": "Its own record has further notes. HSE06's and r²SCAN's rest on an extended curve.", "r²SCAN": 0.0}, {"member": "S_N–v_Ga", "note": "Its own record has further notes. DD-r²SCAN's and r²SCAN's rest on an extended curve.", "r²SCAN": 0.02}, {"member": "Ca_Ga–v_Ga", "note": "Its own record has further notes. HISS's and r²SCAN's rest on an extended curve. In HSE06 the carrier moves to other atoms on the way to the valence band, and the curves follow it.", "r²SCAN": 0.01}, {"member": "Sc_Ga–v_Ga", "note": "Its own record has further notes.", "DD-r²SCAN": 0.05, "HISS": 0.07}, {"member": "Mn_Ga–v_Ga", "note": "Its own record has further notes. HSE06's, DD-r²SCAN's and HISS's rest on an extended curve.", "HISS": 0.03, "r²SCAN": 0.08}, {"member": "Fe_Ga–v_Ga", "note": "Its own record has further notes. HSE06's rests on an extended curve.", "DD-r²SCAN": 0.09, "r²SCAN": 0.01}, {"member": "Zn_Ga–v_Ga", "note": "Its own record has further notes. HSE06's is 0.1 to 0.3, by where the extension begins. HISS's and r²SCAN's rest on an extended curve.", "r²SCAN": 0.06}, {"member": "Ge_Ga–v_Ga", "note": "Its own record has further notes. HSE06's, DD-r²SCAN's and r²SCAN's rest on an extended curve.", "r²SCAN": 0.01}, {"member": "Cd_Ga–v_Ga", "note": "Its own record has further notes. HSE06's is not found, as the level stops moving. HISS's rests on an extended curve. In HSE06 the carrier moves to other atoms on the way to the valence band, and the curves follow it.", "r²SCAN": 0.04}, {"member": "In_Ga–v_Ga", "note": "Its own record has further notes. HSE06's rests on an extended curve.", "DD-r²SCAN": 0.08, "r²SCAN": 0.06}, {"member": "Sn_Ga–v_Ga", "note": "Its own record has further notes. HSE06's, DD-r²SCAN's and HISS's rest on an extended curve.", "r²SCAN": 0.0}]}]}